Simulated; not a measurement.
{"fragment": "Mo(NH2)(HF)F", "formula": "MoH3NF2", "face": "β-Mo₂N(001)", "about": "Part of a network of reactions for the thermal atomic layer deposition of Mo2N on itself. The slab was cut from the crystal at rev-vdW-DF2's lattice (a = 4.244, c = 7.987 Å), and is 10.3 Å thick, with its lowest 67% of atoms held and Mo and N outermost. In rev-vdW-DF2 it had the lowest surface energy of 12 endings with the film's own formula, of 8 low-index faces that aren't polar, each in its smallest cell. In rev-vdW-DF2's tests of this slab with Cl, CO and an adatom, a finer k-mesh than the energies' moved an energy of adsorption by up to 0.03 eV (1.3%), a wider cell (where the site was the same) by 0.01 eV (0.4%), and more held layers by 0.01 eV (0.6%), where the percentages are of those energies' mean size. In rev-vdW-DF2 3.5% of the bulk crystal's phonon modes are imaginary, down to 125i cm⁻¹, so it may distort, though this slab didn't. By that functional's static energies this ending would take up more N wherever the film is stable, so a lone fragment here binds to a face that would probably be partly covered. Vibrations are taken on a rigid slab, so by the reduced mass the stretch of a bond to one of its N, other than H's, can be a quarter or more too low. The film is taken to be this form of the crystal, though it may grow in another, or be amorphous.", "method": "Plane-wave PAW DFT. rev-vdW-DF2 made the structures and vibrations, from starts that learned potentials proposed, and r²SCAN+rVV10, optB88-vdW and RPBE are single points on those structures. optB88-vdW is close kin to rev-vdW-DF2, so their agreement shows little, and RPBE has no dispersion, so it binds large fragments too weakly. A star marks what is adsorbed. Each fragment is alone in its cell on a clean face, where a film that grows is crowded and rough. Energies are electronic, with no zero-point energy unless they say so. The slab is Mo72N36, with its lowest 72 atoms held, in a cell of 1.08 nm² by 27.5 Å, with a dipole correction. Its k-mesh is 2×2 shifted for structures and 3×3 shifted for energies, which are extrapolated from a Gaussian smearing of 0.2 eV. Each energy had a search for lower electronic states. rev-vdW-DF2's also tested for a magnet, and the other methods have spin only where it found one. Free molecules and solids were relaxed in rev-vdW-DF2 too, in cells and meshes of their own, and each method has one cutoff for them and the slab. Atoms count as bonded within 1.22 times the sum of their covalent radii plus 0.1 Å, and hollows of different stacking aren't told apart. Wavenumbers are with the slab held still, so by the reduced mass the stretch of a bond to one of its atoms is too low, by up to about half where that atom is much the lighter.", "search": "The learned potential PET-MAD relaxed 112 starts, which were made by docking it at random sites. It then tried 64 changes to the lowest. Another learned potential relaxed 144 more starts. DFT relaxed 5 of the proposed structures.", "known_errors": ["Against 9 binding energies of H, O and small molecules on Ru, Rh and Ir, derived from measurements, the mean absolute error was 0.33 eV (29% of the mean size) in rev-vdW-DF2, 0.49 (43%) in r²SCAN+rVV10, 0.33 (29%) in optB88-vdW and 0.29 (25%) in RPBE. In rev-vdW-DF2, all of them were too strong. RPBE's error is mostly that of NH₃ and two alkanes, which it binds too weakly or not at all. In rev-vdW-DF2, 7 differences between them of over 0.2 eV (0.61 on average) were 25% off, and 100% had the right sign. So rev-vdW-DF2 missed our pass mark (0.2 eV and 25%, with differences under 50% off and 85% right in sign). Trends between faces are barely tested. No measured case had a halogen, a precursor or a large ligand, or was on Mo or a compound.", "In all 26 whole reactions that were checked against tabulated enthalpies (of metal halides, carbonyls and RuO₄), all four methods put the way from the gaseous precursor to the film too far uphill, by a mean 1.6 to 1.9 eV a molecule (47% to 57% of the mean size). Their spread doesn't show this error, and how it's shared among the steps is unknown.", "A random 75 early fragments were searched again, about three times as hard and from another seed. In rev-vdW-DF2 that found a state over 0.1 eV lower (3% of a mean formation energy) in 6 of them, by at most 0.8 eV. The larger ones among them had had about 50 to 65 starts on PET-MAD, where later ones have 112."], "first_starts_that_became_something_else_on_PET-MAD": {"Mo(NH2)F* + HF*": 44, "Mo(NH3)F2*": 7, "Mo(NH2)F2* + H*": 5, "MoH(NH2)F2*": 5, "others": 5}, "formation_energy_eV": {"reaction": "Mo(solid) + 2 HF(g) + NH3(g) → Mo(NH2)(HF)F* + H2(g)", "rev-vdW-DF2": -2.18, "r²SCAN+rVV10": -2.48, "optB88-vdW": -2.41, "RPBE": -1.07, "range": "1.41 eV, 69% of their mean size (0.30 eV without RPBE)", "signs": "agree"}, "in_rev-vdW-DF2": {"bonded": "Mo to 4 Mo; F to 1 Mo; N to 1 Mo", "bonds_to_the_slab_Å": {"Mo1–Mo(s)": [2.28, 2.77, 2.79, 3.05], "F4–Mo(s)": [2.13], "N5–Mo(s)": [2.15]}, "own_bonds_Å": {"Mo1–F2": 2.44, "F2–H3": 0.98, "Mo1–F4": 2.05, "Mo1–N5": 2.09, "N5–H6": 1.03, "N5–H7": 1.03}, "bader_charge_e": -0.48, "bader_charges_e": {"Mo1": 0.8, "F2": -0.73, "H3": 0.62, "F4": -0.7, "N5": -1.18, "H6": 0.35, "H7": 0.36}, "work_function_eV": {"clean": 4.15, "with_it": 4.07}, "d_band_centre_of_the_bonded_atoms_when_clean_eV": -0.3, "largest_move_of_a_slab_atom_Å": 0.29, "wavenumbers_cm-1": "64 73 114 126 169 188 211 227 302 394 416 467 508 531 616 696 731 1486 3078 3314 3399", "poses_and_their_eV_above_it_on_the_structures_mesh": [["Mo to 4 Mo; F to 1 Mo; N to 1 Mo", 0.0], ["Mo to 4 Mo; F to 1 Mo; N to 1 Mo", 0.05], ["Mo to 4 Mo; F to 1 Mo; N to 1 Mo", 0.09]], "structure_Å": "Mo1 0.00 0.00 1.57; F2 -1.14 -1.23 3.34; H3 -1.55 -1.60 2.53; F4 1.58 -1.27 1.89; N5 -1.29 1.60 1.94; H6 -2.24 1.40 2.28; H7 -0.90 2.38 2.48; Mo(s) -1.14 -1.08 -0.09; Mo(s) 1.70 1.74 -0.27; Mo(s) -1.15 1.83 -0.20; Mo(s) 1.80 -1.11 -0.23"}, "run_times": ["a search for a fragment's poses with the learned potential PET-MAD (115 atoms): 1,146 s on 16 vCPUs (Intel Xeon).", "relaxations with a learned potential, and not DFT (115 atoms): 29 s on one shared H100.", "rev-vdW-DF2 relaxation of a slab, 6 runs (108 to 115 atoms): 56 to 474 s each on 16 vCPUs (AMD EPYC, Intel Xeon).", "rev-vdW-DF2 single point on a slab, with a search for lower electronic states, 3 runs (108 to 115 atoms): 31 to 1,487 s each on 16 vCPUs (AMD EPYC, Intel Xeon).", "r²SCAN+rVV10 single point on a slab, with a search for lower electronic states, 2 runs (108 to 115 atoms): 227 to 370 s each on 16 vCPUs (AMD EPYC, Intel Xeon).", "optB88-vdW single point on a slab, with a search for lower electronic states, 2 runs (108 to 115 atoms): 95 to 237 s each on 16 vCPUs (Intel Xeon).", "RPBE single point on a slab, with a search for lower electronic states, 2 runs (108 to 115 atoms): 122 to 266 s each on 16 vCPUs (Intel Xeon).", "rev-vdW-DF2 force constants of an adsorbate by finite differences in the DFT code, 2 runs (115 atoms): 356 to 387 s each on 16 vCPUs (AMD EPYC)."]}